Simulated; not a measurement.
{"formula": "LaYSb2", "space_group": "R-3m", "property": "Bader charges", "method": {"name": "r²SCAN+rVV10, with Bader's analysis of the density", "program": "our DFT code", "known_error": "In our tests on over 100 crystals, our DFT code's and VASP's mean charges of an element differed by 0.01 e in the median, and by about 0.3 e at most, in perchlorates, where our DFT code's match a calculation with all the electrons."}, "notes": ["A Bader charge is not an oxidation state: in a salt it's usually smaller, and in an alloy it also counts how the atoms share the space.", "Our own script averages the atoms' charges, and gives any maximum of the density on a bond between two like atoms of a non-metal or metalloid to those atoms.", "Electrons between the atoms, as in an electride, count as an atom's unless the density has a maximum there.", "The values leave out spin–orbit coupling."], "values": {"mean_charges_e": {"La": 1.59, "Y": 1.75, "Sb": -1.67}, "mean_basin_volumes_Å3": {"La": 24.0, "Y": 17.2, "Sb": 43.6}}, "structure": {"cell": {"a": 4.5, "c": 21.983}, "sites": [["La", "3a", 0, 0, 0], ["Y", "3b", 0, 0, 0.5], ["Sb", "6c", 0, 0, 0.2456]], "relaxed_in": "r²SCAN+rVV10", "starting_structure": "a calculated one from the Alexandria database"}, "ground_state": {"method": "r²SCAN+rVV10", "program": "our DFT code", "energy_above_hull_meV_per_atom": 6, "magnetic_order": "none"}, "run_times": {"this_property": ["Our DFT code, r²SCAN+rVV10 single point with Bader charges (4 atoms, 1,728 k-points): 24 s on 4 vCPUs (AMD EPYC)."]}}